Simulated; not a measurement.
{"formula": "NdMg2Ag", "space_group": "Fm-3m", "property": "relaxed structure and formation energy", "method": {"name": "r²SCAN", "program": "our DFT code", "known_error": "On compounds of trivalent lanthanides with 4f in the core in our tests, it missed measured volumes by 1.5% and five formation enthalpies by 0.1 eV per atom on average. Its competing phases and elements may have used one too. Put on one zero, their energies agreed within 0.13 meV per atom in nine of ten, but about one magnetic run in fifty ended in another state."}, "notes": ["A learned potential took the relaxation's first steps, and DFT finished it. No distortion of lower symmetry was looked for, except any that an order of spins or orbitals brings, so the crystal may be unstable against one.", "The hull is built from a list of measured and predicted phases of these elements, in the same method. Most of those were relaxed by a learned potential and then loosely by DFT, which in a few left the potential's cell as it was.", "The states at the Fermi level are averaged over about 0.1 eV.", "The formation energy is relative to double hcp Nd, hcp Mg and fcc Ag.", "A real form can lie above another if it is made at high pressure or temperature. DFT can also misrank two forms, as r²SCAN puts rutile above anatase, and hcp Co above bcc.", "Nd is calculated as trivalent, with its 4f electrons held in the core, so their moment and levels are left out. Its PAW file is pslibrary's, regenerated with an added f projector that was set by agreement with VASP.", "Holding 4f in the core leaves false steps in formation energy from one lanthanide to the next. The energy above the hull mostly cancels these steps. A frozen 4f shell overstates the lanthanides' contraction. In our r²SCAN tests against measured cells, insulators' volumes were typically 2% too large with Pr or Nd and 1 to 2% too small with Dy to Tm, against 0.5% too large with Y, La or Lu."], "structure": {"cell": {"a": 7.133}, "sites": [["Nd", "4a", 0, 0, 0], ["Mg", "8c", 0.25, 0.25, 0.25], ["Ag", "4b", 0.5, 0.5, 0.5]], "relaxed_in": "r²SCAN", "before_relaxation": {"source": "a calculated one from the Materials Project", "space_group": "Fm-3m", "cell": {"a": 7.192}, "sites": [["Nd", "4a", 0, 0, 0], ["Mg", "8c", 0.25, 0.25, 0.25], ["Ag", "4b", 0.5, 0.5, 0.5]]}}, "values": {"formation_energy_eV_per_atom": -0.107, "energy_above_hull_meV_per_atom": 123, "band_gap_eV": 0.0, "states_at_fermi_level_per_eV_per_atom": 0.38, "unenhanced_sommerfeld_coefficient_mJ_per_K2_per_mol_of_atoms": 0.91, "density_g_per_cm3": 5.5, "volume_Å3_per_atom": 22.69, "magnetic_order_without_4f_moments": "none", "dimensions_of_bonding": 3, "is_polar": false, "nearest_neighbours_Å": {"Mg–Ag": 3.09, "Nd–Mg": 3.09}, "neighbours": {"Nd": "8 Mg at 3.09 Å and 6 Ag at 3.57 Å", "Mg": "4 Nd at 3.09 Å, 4 Ag at 3.09 Å and 6 Mg at 3.57 Å", "Ag": "8 Mg at 3.09 Å and 6 Nd at 3.57 Å"}, "lowest_mixture_of_other_formulas": [{"formula": "NdMg4Ag", "space_group": "P-62m", "share_of_atoms": 0.5, "formation_energy_eV_per_atom": -0.184, "structure_is_by_analogy": true}, {"formula": "NdMgAg", "space_group": "P-62m", "share_of_atoms": 0.5, "formation_energy_eV_per_atom": -0.27, "structure_is_from": "the Materials Project"}], "energy_above_that_mixture_meV_per_atom": 120}, "notes_on_the_results": {"notes": ["The crystal lies 123 meV per atom above another structure of this formula, one from Alexandria in space group Cmcm. That structure has a formation energy of −0.230 eV per atom and 24.5 Å³ per atom, and is listed with 8 atoms in its primitive cell. On its own mesh of k-points, that structure's gap is zero in r²SCAN.", "The relaxed crystal is itself among the listed phases, one from the Materials Project, and the Materials Project or the COD lists a sample in its space group.", "No lower state came from starting with parallel or opposed spins."]}, "run_times": {"relaxation_and_ground_state": ["Our DFT code, r²SCAN single point, 9 runs: from 4 s (4 atoms, 7×7×7 k-mesh, light settings) to 17 s (8 atoms, 216 k-points, spin-polarised, light settings) on 4 vCPUs (AMD EPYC), summing to 63 s.", "Our DFT code, r²SCAN relaxation, 2 runs (4 atoms): 10 s (432 k-points, 4 steps) and 12 s (13×13×13 k-mesh, 5 steps) on 4 vCPUs (AMD EPYC).", "Our DFT code, r²SCAN single point with band energies (4 atoms, 8×8×8 k-mesh, bands at 96 k-points): 7 s on 4 vCPUs (AMD EPYC).", "Together these used 6.1 vCPU-minutes."]}}